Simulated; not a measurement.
{"material": "amorphous GaYO₃ on 4H-SiC", "family": "amorphous insulators on GaN and silicon carbide", "design": {"channel": "4H-SiC", "host": "Y", "guest": "Ga", "share": 0.5, "nitrogen": 0}, "what": "one periodic stack of amorphous GaYO₃ and 4H-SiC(0001), with two interfaces", "formula": "Ga20Y20C120H24O72Si120", "method": "Quenched from the melt with the learned potential PET-MAD, and partly relaxed in r²SCAN with the channel's inner planes held. The barriers use this stack's line-up, HSE06 edges for the channel, and dielectric-dependent PBE0 edges for the vibrating glass. The channel is two mirrored halves, whose backs are capped with hydrogen and face each other across a gap.", "check_against_measurements": {"summary": "Barriers for holes were compared with 18 photoemission values from three groups, mostly of simple oxides on GaN. A change of insulator within one group's values was 0.63 eV off, against 1.03 eV for predicting no change, but among the metal oxides alone it was hardly better than predicting no change. Barriers for electrons failed the same check (1.6 eV off, no better than no change), and oxynitrides, the interface's own dipole and the other properties are unchecked.", "properties": {"barrier for holes": {"bar": "missed, with an error in a change of 0.63 eV, where 0.5 was allowed and predicting no change gives 1.03", "least_change_taken_as_resolved": "0.65 eV"}}, "failed": {"barrier for electrons": "an error in a change of 1.63 eV, against a bar of 0.50 and 1.60 for predicting no change"}}, "known_limit": "Against 12 measured cases on GaN and SiC, ten of this method's conduction edges were within about 0.8 eV, as often high as low. MgO's was about 3 eV too low, and that of an oxide of Al and Ti 1.5 eV too high. So a change in the barrier for electrons between insulators was no better than predicting none.", "caveats": ["By our own rule, a cell is partly crystallised if its cations' strongest Bragg peak is over half a perfect crystal's. Glassy ones have 0.15 to 0.4 of it, and some lie between.", "The hybrid's gaps of these glasses can miss those of real films by about 2 eV either way. Silica's is 9.9 eV against a measured 8.9 (Afanas'ev and Stesmans, 2000), and MgO's barriers on GaN are 2.3 eV for holes and 0.1 for electrons, against a measured 1.2 and 2.8 (Supardan and colleagues, 2019)."], "quench_ps": 13.8, "partly_crystallised": false, "strongest_bragg_peak_of_the_cations": 0.238, "barriers_ev": {"electrons": -0.549, "holes": 2.836}, "r2scan_gap_at_one_k_point_ev": 2.068, "largest_force_left_ev_angstrom": 0.028, "structure_from_learned_potential": {"lattice_angstrom": [[9.228, 5.328, 0.0], [-9.228, 5.328, 0.0], [0.0, 0.0, 44.897]], "sites_fractional": [["Si", 0.9957, 0.4983, 0.6111], ["Si", 0.1726, 0.8378, 0.6103], ["Si", 0.0019, 0.0009, 0.6086], ["Si", 0.1673, 0.3378, 0.6099], ["Si", 0.339, 0.6708, 0.6118], ["Si", 0.3344, 0.1727, 0.6118], ["Si", 0.5046, 0.5051, 0.6105], ["Si", 0.67, 0.8363, 0.6112], ["Si", 0.5076, 0.0056, 0.61], ["Si", 0.6656, 0.336, 0.6096], ["Si", 0.8354, 0.6675, 0.6102], ["Si", 0.8366, 0.1679, 0.61], ["C", 0.1676, 0.6667, 0.5981], ["C", 0.338, 0.0058, 0.5974], ["C", 0.1681, 0.1698, 0.5965], ["C", 0.3365, 0.5037, 0.5967], ["C", 0.5032, 0.8362, 0.5965], ["C", 0.4992, 0.3359, 0.5964], ["C", 0.6701, 0.6703, 0.5968], ["C", 0.8351, 0.0008, 0.596], ["C", 0.6712, 0.1711, 0.596], ["C", 0.8338, 0.5016, 0.5961], ["C", 0.0036, 0.8342, 0.596], ["C", 0.0005, 0.336, 0.5961], ["Si", 0.1667, 0.6664, 0.555], ["Si", 0.3342, 0.0013, 0.5547], ["Si", 0.1672, 0.1674, 0.5543], ["Si", 0.334, 0.5008, 0.5546], ["Si", 0.5005, 0.8335, 0.5546], ["Si", 0.4993, 0.3336, 0.5544], ["Si", 0.6671, 0.6673, 0.5545], ["Si", 0.8332, 0.9999, 0.5541], ["Si", 0.6675, 0.1673, 0.5542], ["Si", 0.8336, 0.5002, 0.5542], ["Si", 0.0005, 0.8332, 0.5541], ["Si", 0.9998, 0.3338, 0.5543], ["C", 0.1667, 0.5, 0.5404], ["C", 0.3333, 0.8333, 0.5404], ["C", 0.1667, 1.0, 0.5404], ["C", 0.3333, 0.3333, 0.5404], ["C", 0.5, 0.6667, 0.5404], ["C", 0.5, 0.1667, 0.5404], ["C", 0.6667, 0.5, 0.5404], ["C", 0.8333, 0.8333, 0.5404], ["C", 0.6667, 1.0, 0.5404], ["C", 0.8333, 0.3333, 0.5404], ["C", 0.0, 0.6667, 0.5404], ["C", 0.0, 0.1667, 0.5404], ["Si", 0.1667, 0.5, 0.4982], ["Si", 0.3333, 0.8333, 0.4982], ["Si", 0.1667, 1.0, 0.4982], ["Si", 0.3333, 0.3333, 0.4982], ["Si", 0.5, 0.6667, 0.4982], ["Si", 0.5, 0.1667, 0.4982], ["Si", 0.6667, 0.5, 0.4982], ["Si", 0.8333, 0.8333, 0.4982], ["Si", 0.6667, 1.0, 0.4982], ["Si", 0.8333, 0.3333, 0.4982], ["Si", 0.0, 0.6667, 0.4982], ["Si", 0.0, 0.1667, 0.4982], ["C", 0.1667, 0.6667, 0.4842], ["C", 0.3333, 0.0, 0.4842], ["C", 0.1667, 0.1667, 0.4842], ["C", 0.3333, 0.5, 0.4842], ["C", 0.5, 0.8333, 0.4842], ["C", 0.5, 0.3333, 0.4842], ["C", 0.6667, 0.6667, 0.4842], ["C", 0.8333, 0.0, 0.4842], ["C", 0.6667, 0.1667, 0.4842], ["C", 0.8333, 0.5, 0.4842], ["C", 0.0, 0.8333, 0.4842], ["C", 0.0, 0.3333, 0.4842], ["Si", 0.1667, 0.6667, 0.4421], ["Si", 0.3333, 0.0, 0.4421], ["Si", 0.1667, 0.1667, 0.4421], ["Si", 0.3333, 0.5, 0.4421], ["Si", 0.5, 0.8333, 0.4421], ["Si", 0.5, 0.3333, 0.4421], ["Si", 0.6667, 0.6667, 0.4421], ["Si", 0.8333, 0.0, 0.4421], ["Si", 0.6667, 0.1667, 0.4421], ["Si", 0.8333, 0.5, 0.4421], ["Si", 0.0, 0.8333, 0.4421], ["Si", 0.0, 0.3333, 0.4421], ["C", 1.0, 0.5, 0.4282], ["C", 0.1667, 0.8333, 0.4282], ["C", 0.0, 0.0, 0.4282], ["C", 0.1667, 0.3333, 0.4282], ["C", 0.3333, 0.6667, 0.4282], ["C", 0.3333, 0.1667, 0.4282], ["C", 0.5, 0.5, 0.4282], ["C", 0.6667, 0.8333, 0.4282], ["C", 0.5, 1.0, 0.4282], ["C", 0.6667, 0.3333, 0.4282], ["C", 0.8333, 0.6667, 0.4282], ["C", 0.8333, 0.1667, 0.4282], ["Si", 1.0, 0.5, 0.3861], ["Si", 0.1667, 0.8333, 0.3861], ["Si", 0.0, 0.0, 0.3861], ["Si", 0.1667, 0.3333, 0.3861], ["Si", 0.3333, 0.6667, 0.3861], ["Si", 0.3333, 0.1667, 0.3861], ["Si", 0.5, 0.5, 0.3861], ["Si", 0.6667, 0.8333, 0.3861], ["Si", 0.5, 1.0, 0.3861], ["Si", 0.6667, 0.3333, 0.3861], ["Si", 0.8333, 0.6667, 0.3861], ["Si", 0.8333, 0.1667, 0.3861], ["C", 0.1667, 0.6667, 0.372], ["C", 0.3333, 0.0, 0.372], ["C", 0.1667, 0.1667, 0.372], ["C", 0.3333, 0.5, 0.372], ["C", 0.5, 0.8333, 0.372], ["C", 0.5, 0.3333, 0.372], ["C", 0.6667, 0.6667, 0.372], ["C", 0.8333, 0.0, 0.372], ["C", 0.6667, 0.1667, 0.372], ["C", 0.8333, 0.5, 0.372], ["C", 0.0, 0.8333, 0.372], ["C", 0.0, 0.3333, 0.372], ["H", 0.1667, 0.6667, 0.3482], ["H", 0.3333, 0.0, 0.3482], ["H", 0.1667, 0.1667, 0.3482], ["H", 0.3333, 0.5, 0.3482], ["H", 0.5, 0.8333, 0.3482], ["H", 0.5, 0.3333, 0.3482], ["H", 0.6667, 0.6667, 0.3482], ["H", 0.8333, 0.0, 0.3482], ["H", 0.6667, 0.1667, 0.3482], ["H", 0.8333, 0.5, 0.3482], ["H", 0.0, 0.8333, 0.3482], ["H", 0.0, 0.3333, 0.3482], ["Si", 0.9939, 0.4969, 0.9997], ["Si", 0.1644, 0.8351, 0.0002], ["Si", 0.997, 0.9995, 0.9995], ["Si", 0.1623, 0.3312, 0.9978], ["Si", 0.3244, 0.6646, 0.9986], ["Si", 0.3328, 0.1664, 0.9997], ["Si", 0.4971, 0.5003, 0.9995], ["Si", 0.6627, 0.8315, 0.9994], ["Si", 0.4971, 0.9965, 0.9993], ["Si", 0.6625, 0.3319, 0.0012], ["Si", 0.8329, 0.6689, 0.0029], ["Si", 0.8328, 0.1674, 0.9977], ["C", 0.1611, 0.6651, 0.0138], ["C", 0.3329, 0.0003, 0.0138], ["C", 0.1652, 0.1662, 0.0132], ["C", 0.3293, 0.4998, 0.0122], ["C", 0.4946, 0.8295, 0.0131], ["C", 0.4969, 0.3334, 0.0142], ["C", 0.6634, 0.6665, 0.0146], ["C", 0.8301, 0.0001, 0.013], ["C", 0.6648, 0.165, 0.0129], ["C", 0.8297, 0.4983, 0.0146], ["C", 0.9993, 0.8357, 0.0147], ["C", 0.9972, 0.3321, 0.0131], ["Si", 0.1659, 0.6662, 0.0559], ["Si", 0.3334, 0.0002, 0.0559], ["Si", 0.1664, 0.1667, 0.0555], ["Si", 0.3324, 0.5, 0.0552], ["Si", 0.4988, 0.8323, 0.0556], ["Si", 0.4992, 0.3333, 0.0561], ["Si", 0.6657, 0.6667, 0.0563], ["Si", 0.8329, 0.0003, 0.0555], ["Si", 0.6666, 0.1662, 0.0556], ["Si", 0.8329, 0.4994, 0.0565], ["Si", 0.0003, 0.8343, 0.0564], ["Si", 0.9996, 0.3328, 0.0555], ["C", 0.1667, 0.5, 0.07], ["C", 0.3333, 0.8333, 0.07], ["C", 0.1667, 1.0, 0.07], ["C", 0.3333, 0.3333, 0.07], ["C", 0.5, 0.6667, 0.07], ["C", 0.5, 0.1667, 0.07], ["C", 0.6667, 0.5, 0.07], ["C", 0.8333, 0.8333, 0.07], ["C", 0.6667, 1.0, 0.07], ["C", 0.8333, 0.3333, 0.07], ["C", 0.0, 0.6667, 0.07], ["C", 0.0, 0.1667, 0.07], ["Si", 0.1667, 0.5, 0.1122], ["Si", 0.3333, 0.8333, 0.1122], ["Si", 0.1667, 1.0, 0.1122], ["Si", 0.3333, 0.3333, 0.1122], ["Si", 0.5, 0.6667, 0.1122], ["Si", 0.5, 0.1667, 0.1122], ["Si", 0.6667, 0.5, 0.1122], ["Si", 0.8333, 0.8333, 0.1122], ["Si", 0.6667, 1.0, 0.1122], ["Si", 0.8333, 0.3333, 0.1122], ["Si", 0.0, 0.6667, 0.1122], ["Si", 0.0, 0.1667, 0.1122], ["C", 0.1667, 0.6667, 0.1262], ["C", 0.3333, 0.0, 0.1262], ["C", 0.1667, 0.1667, 0.1262], ["C", 0.3333, 0.5, 0.1262], ["C", 0.5, 0.8333, 0.1262], ["C", 0.5, 0.3333, 0.1262], ["C", 0.6667, 0.6667, 0.1262], ["C", 0.8333, 0.0, 0.1262], ["C", 0.6667, 0.1667, 0.1262], ["C", 0.8333, 0.5, 0.1262], ["C", 0.0, 0.8333, 0.1262], ["C", 0.0, 0.3333, 0.1262], ["Si", 0.1667, 0.6667, 0.1683], ["Si", 0.3333, 0.0, 0.1683], ["Si", 0.1667, 0.1667, 0.1683], ["Si", 0.3333, 0.5, 0.1683], ["Si", 0.5, 0.8333, 0.1683], ["Si", 0.5, 0.3333, 0.1683], ["Si", 0.6667, 0.6667, 0.1683], ["Si", 0.8333, 0.0, 0.1683], ["Si", 0.6667, 0.1667, 0.1683], ["Si", 0.8333, 0.5, 0.1683], ["Si", 0.0, 0.8333, 0.1683], ["Si", 0.0, 0.3333, 0.1683], ["C", 1.0, 0.5, 0.1821], ["C", 0.1667, 0.8333, 0.1821], ["C", 0.0, 0.0, 0.1821], ["C", 0.1667, 0.3333, 0.1821], ["C", 0.3333, 0.6667, 0.1821], ["C", 0.3333, 0.1667, 0.1821], ["C", 0.5, 0.5, 0.1821], ["C", 0.6667, 0.8333, 0.1821], ["C", 0.5, 1.0, 0.1821], ["C", 0.6667, 0.3333, 0.1821], ["C", 0.8333, 0.6667, 0.1821], ["C", 0.8333, 0.1667, 0.1821], ["Si", 1.0, 0.5, 0.2243], ["Si", 0.1667, 0.8333, 0.2243], ["Si", 0.0, 0.0, 0.2243], ["Si", 0.1667, 0.3333, 0.2243], ["Si", 0.3333, 0.6667, 0.2243], ["Si", 0.3333, 0.1667, 0.2243], ["Si", 0.5, 0.5, 0.2243], ["Si", 0.6667, 0.8333, 0.2243], ["Si", 0.5, 1.0, 0.2243], ["Si", 0.6667, 0.3333, 0.2243], ["Si", 0.8333, 0.6667, 0.2243], ["Si", 0.8333, 0.1667, 0.2243], ["C", 0.1667, 0.6667, 0.2384], ["C", 0.3333, 0.0, 0.2384], ["C", 0.1667, 0.1667, 0.2384], ["C", 0.3333, 0.5, 0.2384], ["C", 0.5, 0.8333, 0.2384], ["C", 0.5, 0.3333, 0.2384], ["C", 0.6667, 0.6667, 0.2384], ["C", 0.8333, 0.0, 0.2384], ["C", 0.6667, 0.1667, 0.2384], ["C", 0.8333, 0.5, 0.2384], ["C", 0.0, 0.8333, 0.2384], ["C", 0.0, 0.3333, 0.2384], ["H", 0.1667, 0.6667, 0.2622], ["H", 0.3333, 0.0, 0.2622], ["H", 0.1667, 0.1667, 0.2622], ["H", 0.3333, 0.5, 0.2622], ["H", 0.5, 0.8333, 0.2622], ["H", 0.5, 0.3333, 0.2622], ["H", 0.6667, 0.6667, 0.2622], ["H", 0.8333, 0.0, 0.2622], ["H", 0.6667, 0.1667, 0.2622], ["H", 0.8333, 0.5, 0.2622], ["H", 0.0, 0.8333, 0.2622], ["H", 0.0, 0.3333, 0.2622], ["O", 0.4817, 0.3311, 0.7068], ["Ga", 0.6714, 0.506, 0.9493], ["O", 0.0258, 0.4313, 0.9048], ["O", 0.5325, 0.8757, 0.6945], ["O", 0.9876, 0.7176, 0.8528], ["Y", 0.7104, 0.9423, 0.8021], ["O", 0.4241, 0.5841, 0.7452], ["O", 0.1616, 0.8327, 0.964], ["O", 0.6723, 0.842, 0.6478], ["Y", 0.1715, 0.8949, 0.8805], ["O", 0.3562, 0.6338, 0.8881], ["O", 0.8206, 0.2609, 0.7534], ["Y", 0.5386, 0.6823, 0.6864], ["O", 0.3448, 0.6737, 0.6481], ["Ga", 0.2954, 0.2316, 0.8689], ["O", 0.4926, 0.9847, 0.9009], ["O", 0.5707, 0.4347, 0.7673], ["Ga", 0.8262, 0.7234, 0.8394], ["Ga", 0.3928, 0.8754, 0.8246], ["O", 0.4527, 0.064, 0.7265], ["O", 0.4734, 0.8849, 0.7846], ["O", 0.3319, 0.4542, 0.6925], ["Y", 0.5556, 0.706, 0.864], ["O", 0.6524, 0.5687, 0.8521], ["Ga", 0.413, 0.3526, 0.6713], ["O", 0.0971, 0.7072, 0.9081], ["O", 0.2238, 0.1508, 0.7815], ["Y", 0.171, 0.1641, 0.9346], ["O", 0.1556, 0.1459, 0.7181], ["Y", 0.331, 0.6166, 0.7849], ["O", 0.7416, 0.5844, 0.9132], ["O", 0.6577, 0.3373, 0.964], ["Ga", 0.1325, 0.6664, 0.9458], ["O", 0.5078, 0.1673, 0.7876], ["Ga", 0.1321, 0.7351, 0.7365], ["O", 0.0043, 0.9913, 0.6454], ["O", 0.6635, 0.823, 0.9018], ["Y", 0.8764, 0.5199, 0.8903], ["O", 0.8191, 0.6493, 0.8025], ["O", 0.5745, 0.699, 0.7974], ["O", 0.1758, 0.8489, 0.6474], ["Ga", 0.8465, 0.1975, 0.7174], ["O", 0.6577, 0.3443, 0.6454], ["Ga", 0.8459, 0.6656, 0.7177], ["O", 0.2943, 0.9729, 0.8327], ["Y", 0.8257, 0.8225, 0.9326], ["O", 0.1345, 0.5989, 0.761], ["Y", 0.1704, 0.5222, 0.6784], ["Y", 0.6493, 0.4227, 0.8156], ["Ga", 0.8946, 0.2777, 0.928], ["O", 0.731, 0.2774, 0.9101], ["O", 0.5083, 0.5018, 0.963], ["O", 0.6586, 0.827, 0.9629], ["Y", 0.0705, 0.1923, 0.8088], ["O", 0.8298, 0.6687, 0.9665], ["O", 0.2153, 0.89, 0.7651], ["Ga", 0.6867, 0.0112, 0.6699], ["O", 0.994, 0.9944, 0.9629], ["O", 0.9961, 0.8391, 0.702], ["Y", 0.5037, 0.1501, 0.9319], ["O", 0.3054, 0.6688, 0.9612], ["O", 0.1512, 0.3715, 0.7759], ["O", 0.3395, 0.166, 0.9628], ["O", 0.8462, 0.1541, 0.8262], ["O", 0.8472, 0.6729, 0.6468], ["Ga", 0.9444, 0.0285, 0.8725], ["Ga", 0.9262, 0.3512, 0.8338], ["O", 0.8123, 0.8876, 0.8447], ["Y", 0.3759, 0.9388, 0.6841], ["O", 0.1594, 0.3407, 0.6459], ["O", 0.1102, 0.3934, 0.8442], ["O", 0.1556, 0.3201, 0.9618], ["O", 0.2374, 0.3234, 0.8946], ["O", 0.8401, 0.1589, 0.6464], ["Ga", 0.3438, 0.1362, 0.8089], ["O", 0.7119, 0.2127, 0.6934], ["Ga", 0.4184, 0.9979, 0.7638], ["O", 0.0276, 0.3391, 0.7059], ["Ga", 0.6021, 0.6206, 0.7619], ["O", 0.2415, 0.6927, 0.8206], ["O", 0.5248, 0.0141, 0.6461], ["Ga", 0.0048, 0.8308, 0.6621], ["O", 0.5595, 0.9083, 0.8427], ["Y", 0.0538, 0.9748, 0.7494], ["O", 0.9891, 0.4977, 0.9627], ["O", 0.8801, 0.1325, 0.8939], ["Ga", 0.9985, 0.4033, 0.7664], ["Ga", 0.1871, 0.4598, 0.8835], ["O", 0.3305, 0.1838, 0.6488], ["O", 0.5156, 0.5146, 0.6472], ["Y", 0.0477, 0.1627, 0.6788], ["Y", 0.624, 0.2955, 0.7339], ["O", 0.923, 0.4503, 0.8002], ["O", 0.117, 0.0998, 0.8493], ["O", 0.9785, 0.4836, 0.6485], ["O", 0.9157, 0.0129, 0.7793], ["Y", 0.6848, 0.1116, 0.8732], ["O", 0.9593, 0.7123, 0.7519], ["O", 0.8333, 0.1688, 0.9611], ["O", 0.0122, 0.9511, 0.9012], ["O", 0.6955, 0.6952, 0.7254], ["Y", 0.3216, 0.3454, 0.7383], ["Y", 0.4896, 0.814, 0.9301], ["O", 0.2079, 0.7261, 0.702], ["O", 0.7703, 0.3535, 0.8515], ["O", 0.8123, 0.4888, 0.7061], ["O", 0.4131, 0.2918, 0.8355], ["Y", 0.0456, 0.6928, 0.8009], ["Ga", 0.802, 0.3868, 0.6714], ["O", 0.4975, 0.9902, 0.9627], ["O", 0.3223, 0.1245, 0.8984], ["O", 0.832, 0.0361, 0.7002]]}, "structure_after_r2scan": {"lattice_angstrom": [[9.228, 5.328, 0.0], [-9.228, 5.328, 0.0], [0.0, 0.0, 44.897]], "sites_fractional": [["Si", 0.9956, 0.4967, 0.6111], ["Si", 0.1727, 0.8363, 0.6105], ["Si", 0.0014, 0.9993, 0.6087], ["Si", 0.1665, 0.3359, 0.61], ["Si", 0.3392, 0.6693, 0.6119], ["Si", 0.3336, 0.1709, 0.6117], ["Si", 0.5047, 0.5038, 0.6102], ["Si", 0.6698, 0.835, 0.6109], ["Si", 0.5073, 0.0042, 0.6102], ["Si", 0.6649, 0.3344, 0.6098], ["Si", 0.8347, 0.6662, 0.6104], ["Si", 0.8367, 0.1668, 0.61], ["C", 0.1677, 0.6656, 0.5983], ["C", 0.3378, 0.0043, 0.5976], ["C", 0.1674, 0.1683, 0.5966], ["C", 0.3362, 0.502, 0.5969], ["C", 0.5028, 0.835, 0.5967], ["C", 0.4991, 0.3344, 0.5965], ["C", 0.6699, 0.6692, 0.5967], ["C", 0.835, 0.9998, 0.596], ["C", 0.6707, 0.1699, 0.5962], ["C", 0.8333, 0.5002, 0.5964], ["C", 0.0035, 0.833, 0.5962], ["C", 0.0003, 0.3349, 0.5961], ["Si", 0.1667, 0.666, 0.5551], ["Si", 0.3342, 0.0011, 0.5548], ["Si", 0.167, 0.1671, 0.5544], ["Si", 0.3339, 0.5005, 0.5547], ["Si", 0.5004, 0.8332, 0.5546], ["Si", 0.4993, 0.3332, 0.5544], ["Si", 0.6671, 0.6672, 0.5545], ["Si", 0.8332, 0.9997, 0.5542], ["Si", 0.6675, 0.1673, 0.5543], ["Si", 0.8334, 0.4999, 0.5543], ["Si", 0.0005, 0.8329, 0.5542], ["Si", 0.9997, 0.3336, 0.5543], ["C", 0.1667, 0.5, 0.5404], ["C", 0.3333, 0.8333, 0.5404], ["C", 0.1667, 1.0, 0.5404], ["C", 0.3333, 0.3333, 0.5404], ["C", 0.5, 0.6667, 0.5404], ["C", 0.5, 0.1667, 0.5404], ["C", 0.6667, 0.5, 0.5404], ["C", 0.8333, 0.8333, 0.5404], ["C", 0.6667, 1.0, 0.5404], ["C", 0.8333, 0.3333, 0.5404], ["C", 0.0, 0.6667, 0.5404], ["C", 0.0, 0.1667, 0.5404], ["Si", 0.1667, 0.5, 0.4982], ["Si", 0.3333, 0.8333, 0.4982], ["Si", 0.1667, 1.0, 0.4982], ["Si", 0.3333, 0.3333, 0.4982], ["Si", 0.5, 0.6667, 0.4982], ["Si", 0.5, 0.1667, 0.4982], ["Si", 0.6667, 0.5, 0.4982], ["Si", 0.8333, 0.8333, 0.4982], ["Si", 0.6667, 1.0, 0.4982], ["Si", 0.8333, 0.3333, 0.4982], ["Si", 0.0, 0.6667, 0.4982], ["Si", 0.0, 0.1667, 0.4982], ["C", 0.1667, 0.6667, 0.4842], ["C", 0.3333, 0.0, 0.4842], ["C", 0.1667, 0.1667, 0.4842], ["C", 0.3333, 0.5, 0.4842], ["C", 0.5, 0.8333, 0.4842], ["C", 0.5, 0.3333, 0.4842], ["C", 0.6667, 0.6667, 0.4842], ["C", 0.8333, 0.0, 0.4842], ["C", 0.6667, 0.1667, 0.4842], ["C", 0.8333, 0.5, 0.4842], ["C", 0.0, 0.8333, 0.4842], ["C", 0.0, 0.3333, 0.4842], ["Si", 0.1667, 0.6667, 0.4421], ["Si", 0.3333, 0.0, 0.4421], ["Si", 0.1667, 0.1667, 0.4421], ["Si", 0.3333, 0.5, 0.4421], ["Si", 0.5, 0.8333, 0.4421], ["Si", 0.5, 0.3333, 0.4421], ["Si", 0.6667, 0.6667, 0.4421], ["Si", 0.8333, 0.0, 0.4421], ["Si", 0.6667, 0.1667, 0.4421], ["Si", 0.8333, 0.5, 0.4421], ["Si", 0.0, 0.8333, 0.4421], ["Si", 0.0, 0.3333, 0.4421], ["C", 1.0, 0.5, 0.4282], ["C", 0.1667, 0.8333, 0.4282], ["C", 0.0, 0.0, 0.4282], ["C", 0.1667, 0.3333, 0.4282], ["C", 0.3333, 0.6667, 0.4282], ["C", 0.3333, 0.1667, 0.4282], ["C", 0.5, 0.5, 0.4282], ["C", 0.6667, 0.8333, 0.4282], ["C", 0.5, 1.0, 0.4282], ["C", 0.6667, 0.3333, 0.4282], ["C", 0.8333, 0.6667, 0.4282], ["C", 0.8333, 0.1667, 0.4282], ["Si", 1.0, 0.5, 0.3861], ["Si", 0.1667, 0.8333, 0.3861], ["Si", 0.0, 0.0, 0.3861], ["Si", 0.1667, 0.3333, 0.3861], ["Si", 0.3333, 0.6667, 0.3861], ["Si", 0.3333, 0.1667, 0.3861], ["Si", 0.5, 0.5, 0.3861], ["Si", 0.6667, 0.8333, 0.3861], ["Si", 0.5, 1.0, 0.3861], ["Si", 0.6667, 0.3333, 0.3861], ["Si", 0.8333, 0.6667, 0.3861], ["Si", 0.8333, 0.1667, 0.3861], ["C", 0.1667, 0.6667, 0.372], ["C", 0.3333, 0.0, 0.372], ["C", 0.1667, 0.1667, 0.372], ["C", 0.3333, 0.5, 0.372], ["C", 0.5, 0.8333, 0.372], ["C", 0.5, 0.3333, 0.372], ["C", 0.6667, 0.6667, 0.372], ["C", 0.8333, 0.0, 0.372], ["C", 0.6667, 0.1667, 0.372], ["C", 0.8333, 0.5, 0.372], ["C", 0.0, 0.8333, 0.372], ["C", 0.0, 0.3333, 0.372], ["H", 0.1667, 0.6667, 0.3482], ["H", 0.3333, 0.0, 0.3482], ["H", 0.1667, 0.1667, 0.3482], ["H", 0.3333, 0.5, 0.3482], ["H", 0.5, 0.8333, 0.3482], ["H", 0.5, 0.3333, 0.3482], ["H", 0.6667, 0.6667, 0.3482], ["H", 0.8333, 0.0, 0.3482], ["H", 0.6667, 0.1667, 0.3482], ["H", 0.8333, 0.5, 0.3482], ["H", 0.0, 0.8333, 0.3482], ["H", 0.0, 0.3333, 0.3482], ["Si", 0.9948, 0.4961, 0.0001], ["Si", 0.1645, 0.8338, 0.0004], ["Si", 0.9977, 0.9984, 0.9998], ["Si", 0.1627, 0.3297, 0.9978], ["Si", 0.3259, 0.6637, 0.9991], ["Si", 0.3341, 0.1652, 0.9999], ["Si", 0.4985, 0.4993, 0.9995], ["Si", 0.664, 0.8306, 0.9998], ["Si", 0.4975, 0.9951, 0.9996], ["Si", 0.6633, 0.3313, 0.0012], ["Si", 0.8332, 0.6676, 0.003], ["Si", 0.8331, 0.1662, 0.9983], ["C", 0.1621, 0.6644, 0.014], ["C", 0.3331, 0.9988, 0.0138], ["C", 0.166, 0.1653, 0.0132], ["C", 0.3301, 0.4984, 0.0121], ["C", 0.496, 0.8287, 0.0133], ["C", 0.4978, 0.3326, 0.0143], ["C", 0.6641, 0.6656, 0.0147], ["C", 0.8309, 0.9992, 0.0132], ["C", 0.6651, 0.1642, 0.013], ["C", 0.8305, 0.4976, 0.0146], ["C", 0.9996, 0.8345, 0.0148], ["C", 0.9981, 0.3314, 0.0132], ["Si", 0.1659, 0.666, 0.0559], ["Si", 0.3334, 0.9998, 0.0559], ["Si", 0.1666, 0.1665, 0.0555], ["Si", 0.3326, 0.4996, 0.0552], ["Si", 0.499, 0.8321, 0.0557], ["Si", 0.4993, 0.3332, 0.0561], ["Si", 0.6657, 0.6665, 0.0563], ["Si", 0.8329, 0.0, 0.0556], ["Si", 0.6665, 0.1661, 0.0556], ["Si", 0.8329, 0.4992, 0.0564], ["Si", 0.0003, 0.834, 0.0564], ["Si", 0.9997, 0.3327, 0.0555], ["C", 0.1667, 0.5, 0.07], ["C", 0.3333, 0.8333, 0.07], ["C", 0.1667, 1.0, 0.07], ["C", 0.3333, 0.3333, 0.07], ["C", 0.5, 0.6667, 0.07], ["C", 0.5, 0.1667, 0.07], ["C", 0.6667, 0.5, 0.07], ["C", 0.8333, 0.8333, 0.07], ["C", 0.6667, 1.0, 0.07], ["C", 0.8333, 0.3333, 0.07], ["C", 0.0, 0.6667, 0.07], ["C", 0.0, 0.1667, 0.07], ["Si", 0.1667, 0.5, 0.1122], ["Si", 0.3333, 0.8333, 0.1122], ["Si", 0.1667, 1.0, 0.1122], ["Si", 0.3333, 0.3333, 0.1122], ["Si", 0.5, 0.6667, 0.1122], ["Si", 0.5, 0.1667, 0.1122], ["Si", 0.6667, 0.5, 0.1122], ["Si", 0.8333, 0.8333, 0.1122], ["Si", 0.6667, 1.0, 0.1122], ["Si", 0.8333, 0.3333, 0.1122], ["Si", 0.0, 0.6667, 0.1122], ["Si", 0.0, 0.1667, 0.1122], ["C", 0.1667, 0.6667, 0.1262], ["C", 0.3333, 0.0, 0.1262], ["C", 0.1667, 0.1667, 0.1262], ["C", 0.3333, 0.5, 0.1262], ["C", 0.5, 0.8333, 0.1262], ["C", 0.5, 0.3333, 0.1262], ["C", 0.6667, 0.6667, 0.1262], ["C", 0.8333, 0.0, 0.1262], ["C", 0.6667, 0.1667, 0.1262], ["C", 0.8333, 0.5, 0.1262], ["C", 0.0, 0.8333, 0.1262], ["C", 0.0, 0.3333, 0.1262], ["Si", 0.1667, 0.6667, 0.1683], ["Si", 0.3333, 0.0, 0.1683], ["Si", 0.1667, 0.1667, 0.1683], ["Si", 0.3333, 0.5, 0.1683], ["Si", 0.5, 0.8333, 0.1683], ["Si", 0.5, 0.3333, 0.1683], ["Si", 0.6667, 0.6667, 0.1683], ["Si", 0.8333, 0.0, 0.1683], ["Si", 0.6667, 0.1667, 0.1683], ["Si", 0.8333, 0.5, 0.1683], ["Si", 0.0, 0.8333, 0.1683], ["Si", 0.0, 0.3333, 0.1683], ["C", 1.0, 0.5, 0.1821], ["C", 0.1667, 0.8333, 0.1821], ["C", 0.0, 0.0, 0.1821], ["C", 0.1667, 0.3333, 0.1821], ["C", 0.3333, 0.6667, 0.1821], ["C", 0.3333, 0.1667, 0.1821], ["C", 0.5, 0.5, 0.1821], ["C", 0.6667, 0.8333, 0.1821], ["C", 0.5, 1.0, 0.1821], ["C", 0.6667, 0.3333, 0.1821], ["C", 0.8333, 0.6667, 0.1821], ["C", 0.8333, 0.1667, 0.1821], ["Si", 1.0, 0.5, 0.2243], ["Si", 0.1667, 0.8333, 0.2243], ["Si", 0.0, 0.0, 0.2243], ["Si", 0.1667, 0.3333, 0.2243], ["Si", 0.3333, 0.6667, 0.2243], ["Si", 0.3333, 0.1667, 0.2243], ["Si", 0.5, 0.5, 0.2243], ["Si", 0.6667, 0.8333, 0.2243], ["Si", 0.5, 1.0, 0.2243], ["Si", 0.6667, 0.3333, 0.2243], ["Si", 0.8333, 0.6667, 0.2243], ["Si", 0.8333, 0.1667, 0.2243], ["C", 0.1667, 0.6667, 0.2384], ["C", 0.3333, 0.0, 0.2384], ["C", 0.1667, 0.1667, 0.2384], ["C", 0.3333, 0.5, 0.2384], ["C", 0.5, 0.8333, 0.2384], ["C", 0.5, 0.3333, 0.2384], ["C", 0.6667, 0.6667, 0.2384], ["C", 0.8333, 0.0, 0.2384], ["C", 0.6667, 0.1667, 0.2384], ["C", 0.8333, 0.5, 0.2384], ["C", 0.0, 0.8333, 0.2384], ["C", 0.0, 0.3333, 0.2384], ["H", 0.1667, 0.6667, 0.2622], ["H", 0.3333, 0.0, 0.2622], ["H", 0.1667, 0.1667, 0.2622], ["H", 0.3333, 0.5, 0.2622], ["H", 0.5, 0.8333, 0.2622], ["H", 0.5, 0.3333, 0.2622], ["H", 0.6667, 0.6667, 0.2622], ["H", 0.8333, 0.0, 0.2622], ["H", 0.6667, 0.1667, 0.2622], ["H", 0.8333, 0.5, 0.2622], ["H", 0.0, 0.8333, 0.2622], ["H", 0.0, 0.3333, 0.2622], ["O", 0.4885, 0.3275, 0.7068], ["Ga", 0.6735, 0.5048, 0.9491], ["O", 0.0315, 0.4221, 0.9052], ["O", 0.5377, 0.8727, 0.6948], ["O", 0.997, 0.7107, 0.8535], ["Y", 0.7178, 0.933, 0.8026], ["O", 0.4292, 0.5775, 0.7454], ["O", 0.1616, 0.8301, 0.9641], ["O", 0.6735, 0.8399, 0.6477], ["Y", 0.1838, 0.8893, 0.8813], ["O", 0.3621, 0.6276, 0.8888], ["O", 0.8264, 0.254, 0.7535], ["Y", 0.5428, 0.6794, 0.6856], ["O", 0.3465, 0.6713, 0.6485], ["Ga", 0.3042, 0.2267, 0.8695], ["O", 0.4958, 0.9785, 0.9012], ["O", 0.5787, 0.4282, 0.7675], ["Ga", 0.8344, 0.7145, 0.8403], ["Ga", 0.4022, 0.8689, 0.8248], ["O", 0.4577, 0.0593, 0.7269], ["O", 0.4821, 0.8788, 0.7849], ["O", 0.3368, 0.4478, 0.6921], ["Y", 0.5615, 0.6976, 0.865], ["O", 0.6584, 0.5613, 0.8523], ["Ga", 0.426, 0.3504, 0.6707], ["O", 0.1079, 0.7003, 0.9083], ["O", 0.2287, 0.1382, 0.7826], ["Y", 0.1757, 0.1611, 0.935], ["O", 0.1588, 0.1386, 0.7186], ["Y", 0.3382, 0.6084, 0.7855], ["O", 0.7486, 0.5793, 0.913], ["O", 0.6593, 0.3364, 0.964], ["Ga", 0.1367, 0.6641, 0.9467], ["O", 0.5151, 0.1599, 0.7885], ["Ga", 0.1398, 0.727, 0.7372], ["O", 0.0043, 0.9887, 0.6456], ["O", 0.6671, 0.8208, 0.9022], ["Y", 0.8854, 0.5136, 0.8909], ["O", 0.8288, 0.639, 0.8035], ["O", 0.5824, 0.6901, 0.7971], ["O", 0.1769, 0.8468, 0.6477], ["Ga", 0.8532, 0.1952, 0.717], ["O", 0.6554, 0.3415, 0.6459], ["Ga", 0.8538, 0.6625, 0.7173], ["O", 0.3076, 0.9685, 0.8341], ["Y", 0.8309, 0.8226, 0.9332], ["O", 0.1425, 0.5909, 0.7615], ["Y", 0.1723, 0.5162, 0.6779], ["Y", 0.6558, 0.4151, 0.816], ["Ga", 0.9023, 0.2695, 0.9285], ["O", 0.7384, 0.268, 0.9105], ["O", 0.511, 0.5013, 0.9629], ["O", 0.6611, 0.8248, 0.9631], ["Y", 0.0779, 0.184, 0.8093], ["O", 0.8301, 0.6669, 0.9665], ["O", 0.2234, 0.8804, 0.7659], ["Ga", 0.6904, 0.0091, 0.6696], ["O", 0.9961, 0.9935, 0.9631], ["O", 0.0021, 0.8364, 0.7018], ["Y", 0.5103, 0.1473, 0.9323], ["O", 0.3083, 0.667, 0.9617], ["O", 0.161, 0.3633, 0.7763], ["O", 0.3431, 0.1642, 0.963], ["O", 0.8537, 0.1431, 0.8276], ["O", 0.8461, 0.6711, 0.6471], ["Ga", 0.9542, 0.02, 0.8732], ["Ga", 0.9314, 0.3408, 0.8341], ["O", 0.821, 0.879, 0.8458], ["Y", 0.3772, 0.9314, 0.6842], ["O", 0.1573, 0.3378, 0.6461], ["O", 0.116, 0.3846, 0.8449], ["O", 0.1545, 0.3157, 0.9617], ["O", 0.2474, 0.32, 0.8951], ["O", 0.8413, 0.1588, 0.6465], ["Ga", 0.3514, 0.1282, 0.8097], ["O", 0.7177, 0.2109, 0.6936], ["Ga", 0.4265, 0.9918, 0.7641], ["O", 0.039, 0.337, 0.7081], ["Ga", 0.6075, 0.6127, 0.7613], ["O", 0.251, 0.6862, 0.8212], ["O", 0.5252, 0.0114, 0.6465], ["Ga", 0.0054, 0.8281, 0.6618], ["O", 0.5674, 0.8994, 0.8433], ["Y", 0.0622, 0.9678, 0.7501], ["O", 0.9912, 0.4971, 0.9631], ["O", 0.8906, 0.1216, 0.8959], ["Ga", 0.0081, 0.394, 0.7658], ["Ga", 0.1936, 0.4536, 0.8839], ["O", 0.3286, 0.1819, 0.6488], ["O", 0.5187, 0.5136, 0.647], ["Y", 0.056, 0.1594, 0.6789], ["Y", 0.6297, 0.2908, 0.7341], ["O", 0.9352, 0.4406, 0.8002], ["O", 0.1259, 0.0944, 0.8501], ["O", 0.9797, 0.4816, 0.6487], ["O", 0.9238, 0.003, 0.7804], ["Y", 0.6934, 0.0994, 0.8748], ["O", 0.9667, 0.7061, 0.7517], ["O", 0.833, 0.1653, 0.9618], ["O", 0.0208, 0.9424, 0.9019], ["O", 0.7002, 0.6878, 0.7248], ["Y", 0.3246, 0.3413, 0.7373], ["Y", 0.4911, 0.808, 0.9306], ["O", 0.2136, 0.7194, 0.7025], ["O", 0.7787, 0.3467, 0.8519], ["O", 0.8182, 0.4845, 0.7061], ["O", 0.4206, 0.2853, 0.8359], ["Y", 0.0525, 0.6814, 0.8014], ["Ga", 0.8028, 0.3837, 0.6709], ["O", 0.498, 0.9863, 0.963], ["O", 0.3305, 0.1209, 0.8991], ["O", 0.838, 0.0343, 0.6995]]}, "definitions": "The barrier for holes is the channel's valence edge less the insulator's, and that for electrons is the insulator's conduction edge less the channel's. By our own rule, the glass's valence edge passes over one filled level for every 20 anions, which in oxides usually puts it 0.2 to 0.7 eV under the highest, and with nitrogen can put it further. Its conduction edge passes over up to as many empty levels that are spread over fewer than ten atoms.", "run_times": ["r²SCAN and HSE06 on the channel's crystal (8 atoms): 8 s on 16 vCPUs (Intel Xeon).", "melt, quench and vibrations of the glass with PET-MAD, 6 runs (110 atoms): 2,255 to 2,352 s each on 4 vCPUs (AMD EPYC).", "r²SCAN relaxation of the glass in the DFT code, 6 runs (110 atoms): 158 to 882 s each on 16 vCPUs (AMD EPYC, Intel Xeon).", "levels of the glass in the DFT code, once with HSE06 and twice with dielectric-dependent PBE0, 6 runs (110 atoms): 280 to 1,529 s each on 16 vCPUs (AMD EPYC, Intel Xeon).", "melt and quench of the insulator on the channel with PET-MAD, 10 runs (280 atoms): 622 to 1,478 s each on 16 vCPUs (AMD EPYC, Intel Xeon).", "r²SCAN relaxation of the stack in the DFT code, 10 runs (376 atoms): 293 to 908 s each on 16 vCPUs (AMD EPYC, Intel Xeon)."]}